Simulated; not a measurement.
{"formula": "Hf4TiIn", "space_group": "C2/m", "property": "electric field gradients and quadrupole couplings", "method": {"name": "r²SCAN", "program": "dft", "known_error": "In our tests on 74 crystals, none a known magnet or with a U, 83 quadrupole couplings lay typically 10% from the measured ones, but small ones can be far off, and in four salts with nearly degenerate d orbitals Fe's Mössbauer splittings were mostly 1.6 to 3 times too large."}, "notes": ["The gradients are for atoms at rest. Vzz is the tensor's principal value of largest size. A coupling is the size of eQVzz/h, for the isotope's tabulated quadrupole moment Q (Stone, IAEA, INDC(NDS)-0833, 2021). A site's number counts its element's sites in the structure's order.", "Spin–orbit coupling is left out, which can move the gradients at and beside Hf and In. In our tests it moved some heavy elements' by next to nothing, and Bi's in Bi₂Se₃ by over half.", "The gradients are those of the magnetic state, whose order, uneven filling of the orbitals or slight distortion can give a site a gradient or an asymmetry that the structure's symmetry forbids. Where it makes a site's atoms differ, the largest is given. An NQR line leaves out the hyperfine field of that order, which would split it.", "The remaining notes are on the crystal's structure and ground state.", "r²SCAN can give a metal moments that are too large, or that the real one lacks, and can choose the wrong order."], "caution": "Some of these results are doubtful; see the notes after them.", "values": {"sites": {"Hf1": {"Vzz_1e21_V_per_m2": 8.88, "asymmetry": 0.49, "isotope": "177Hf", "quadrupole_coupling_size_MHz": 724, "highest_NQR_line_MHz": 151}, "Hf2": {"Vzz_1e21_V_per_m2": -2.9, "asymmetry": 0.09, "isotope": "177Hf", "quadrupole_coupling_size_MHz": 237, "highest_NQR_line_MHz": 50.7}, "Ti": {"Vzz_1e21_V_per_m2": -4.75, "asymmetry": 0.68, "isotope": "49Ti", "quadrupole_coupling_size_MHz": 28.4, "highest_NQR_line_MHz": 5.78}, "In": {"Vzz_1e21_V_per_m2": 2.88, "asymmetry": 0.85, "Vzz_axis": "towards a neighbouring Ti", "isotope": "115In", "quadrupole_coupling_size_MHz": 53.7, "highest_NQR_line_MHz": 8.41}}}, "structure": {"cell": {"a": 5.344, "b": 9.386, "c": 5.352, "beta": 108.23}, "sites": [["Hf", "4g", 0, 0.3378, 0], ["Hf", "4h", 0, 0.1654, 0.5], ["Ti", "2a", 0, 0, 0], ["In", "2d", 0, 0.5, 0.5]], "relaxed_in": "r²SCAN", "starting_structure": "a calculated one from the Alexandria database"}, "ground_state": {"method": "r²SCAN", "program": "dft", "energy_above_hull_meV_per_atom": 75, "magnetic_order": "ferromagnetic", "kind_of_order_is_decided_in_this_method": false}, "notes_on_the_results": {"notes": ["By Löwdin's projections, In's p orbital along the axis of Vzz holds 0.90 electrons, and the two across it 0.91 each on average. These counts move charge from anions to cations, so they compare only between sites with like neighbours, and to about 0.03 electron. In our tests an imbalance of under 0.2 electron followed the gradient poorly.", "At Hf1, Hf2 and Ti, a coarser mesh of k-points may change the gradient by up to a quarter, or by 0.04 × 10²¹ V/m² where it is small.", "Where the asymmetry is near 1, Vzz's sign and axis say little.", "The remaining notes are on the crystal's structure and ground state.", "The magnetic order is undecided, since the lowest states are too close to rank with confidence."]}, "run_times": {"this_property": ["r²SCAN single point with electric field gradients, 2 runs (6 atoms, spin-polarised): 2.4 min (1,470 k-points) and 3.2 min (15×15×15 k-mesh) on 16 vCPUs.", "r²SCAN single point (6 atoms, 1,152 k-points, spin-polarised): 95 s on 16 vCPUs (Intel Xeon).", "Together these used 1.9 vCPU-hours."]}}